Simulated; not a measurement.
{"reaction": "[WO₂(C₃H₂O₄)(OH)₂]²⁻ + C₃H₄O₄ ⇌ [WO₂(C₃H₂O₄)₂]²⁻ + 2 H₂O", "what": "Exchange of hydroxide, oxide or water for C₃H₄O₄, to give W(VI) with 2 × malonate, at a net charge of −2", "ligand": {"name": "malonate", "as_a_neutral_molecule": "C₃H₄O₄", "SMILES_without_its_movable_protons,_and_with_its_donors_numbered": "[O-:1]C(=[O:2])CC([O-:3])=[O:4]"}, "about": "An equilibrium in water at 25 °C and infinite dilution, of the sort that decides what wet etches, cleans and polishes dissolve and keep in solution. A complex here has one central atom, and is given in its lowest form found, with whatever number of bound waters that has. Ions and ligands are crossed to fill series, so many of these species would really precipitate, polymerise or react further, or form too slowly to be seen, and none of that is considered.", "series": ["Exchange of hydroxide, oxide or water for C₃H₄O₄, to give M(VI) with 2 × malonate, at a net charge of −2", "Exchange of hydroxide, oxide or water for L, with a charge of 0, to give W(VI) with 2 × L, at a net charge of −2", "Exchange of hydroxide, oxide or water for C₃H₄O₄, to give W(VI) with n × malonate, at a net charge of −2", "Exchange of hydroxide, oxide or water for C₃H₄O₄, to give W(VI) with 2 × malonate, at a net charge of q"], "method": {"solvent": "There are two models of the water, both inside a continuum. The fuller one gives each solute 12 explicit outer waters, beyond any that are bound to its centre. The other has no outer waters. The continuum has no hydrogen bonds, and hydrates small or highly charged ions too weakly, so without outer waters a reaction that neutralises charge is often too favourable by many powers of ten.", "structures": "The learned potential OrbMol-v2, with a cheap continuum and corrections from DFT, searched the number of bound waters, the donors, the protons' places, the shape and the conformation. The lowest forms were then relaxed in B3LYP-D4 by PySCF, in C-PCM water with SMD's radii, with def2-SVP on H to F, def2-TZVP on heavier atoms (less the main groups' f functions), and diffuse functions on N, chalcogens and halogens. They were ranked by their free energy in ωB97M-V, the main method, less 8 kJ/mol for each bound water, which is our estimate of its gain from outer waters. The lowest was given outer waters, as were any close second and any likely form with one or two more bound waters, which may last only among outer ones. The lowest of those was then taken, by that method and the potential's vibrations, or by DFT's own where those were in doubt. It's used in every method. The model with no outer waters uses the form from which that cluster was begun, which needn't be its own lowest. Except under its clusters, a species is described below as it is with no outer waters.", "outer_waters": "The learned potential searched about 250 arrangements of the outer waters on that form, and B3LYP-D4 relaxed the whole of the likeliest cluster in which the solute keeps its protons and ligands. Its vibrations are from one-sided differences of DFT's forces, less the potential's estimate of their anharmonic error. A solute X has the chemical potential of X(H₂O)₁₂, less that of (H₂O)₁₂ at a twelfth of the liquid's concentration. One minimum so stands for the liquid's many arrangements. Bound waters may come off as it relaxes, which leaves more than 12 outer ones, and those further ones are subtracted at water's own chemical potential. The solute's conformation isn't searched again among the waters, so it may keep an inner hydrogen bond that they would really open. A free ligand, or an ion with only water's ligands, usually has the mean of two or three independent searches. Any CCSD(T) value with outer waters is ωB97M-V's, plus what CCSD(T) changes in the reaction without them, in which each proton is for this counted as H₃O⁺ less H₂O. There is none if a species has another form among the waters.", "free_energies": "All methods share the terms for nuclear motion: a rigid rotor with B3LYP-D4's unscaled harmonic vibrations, from differences of its forces, with Grimme's free-rotor entropy for modes under about 100 cm⁻¹. Small imaginary wavenumbers, which waters' nearly free turns often give, count as real. The terms include the spin's multiplicity and the symmetry number, which for a complex and its clusters is that of its donors on the nearest ideal polyhedron, halved if it's chiral and its ligand isn't. A linear complex has the whole molecule's, if that is larger. Other forms, conformers and orbital degeneracy aren't counted. Solutes are at 1 mol/L, and water is the pure liquid.", "stand_ins": "So it searched again, with a closed-shell element standing in for the centre, for the forms and outer waters of [WO₂(C₃H₂O₄)(OH)₂]²⁻, and for the forms and outer waters of [WO₂(C₃H₂O₄)₂]²⁻. DFT relaxed both results with the real element, and the second was taken if it was clearly lower or a new form.", "open_forms": "Where one of the free ligand's lowest forms was closed by a hydrogen bond from an acidic OH, its open conformers were searched too, and the lowest was also given outer waters, unless it lay far higher.", "energies": "Final energies are single points by PySCF, in the def2-TZVPD basis with density fitting, in SMD's continuum of water at 25 °C, with SMD18's radii for Br and I and at least 2 Å for each metal. Elements past Kr have def2's scalar-relativistic core potentials, and there is no other relativity, no spin–orbit coupling and no counterpoise correction. The second continuum is C-PCM, with 1.2 times the van der Waals radii (1.32 Å for H, and at least 2.4 Å for metals) and no surface tensions. The values in a vacuum are on the same structures. There most ions with two or more negative charges don't bind their last electrons, which only the basis holds in.", "water": "With outer waters, a water molecule's chemical potential is the step from (H₂O)₁₂ to (H₂O)₁₃, by the means of about 16 searches of each. Without them, it's that of one molecule in the continuum, at 55.34 mol/L.", "properties": "Charges, spins and Wiberg's bond orders are of ωB97M-V's orbitals in SMD, in intrinsic atomic orbitals that are built on the free atoms' Hartree–Fock orbitals. The frontier levels are that calculation's too, where the lowest empty one is often a diffuse state, and the dipole is about the centre of mass.", "tests": "Of 464 species that were searched again with twice the starts, 13 came out over 14 kJ/mol lower with outer waters, which is 2.5 powers of ten in a constant, and 13 as much higher. The largest fall was 25 kJ/mol. Of 925 searches of outer waters on ions that had several, 1 ended over 25 kJ/mol above their middle one, or the lower of two. Such a stray is left out, but wouldn't be noticed in a complex with a ligand, which nearly always has only one. In 189 reactions with no outer waters, ωB97M-V/def2-QZVPPD was 2.9 kJ/mol from the main method on average (4.2% of their free energies' mean size). In 189 reactions with no outer waters, ωB97M-V by Psi4 was 0.9 kJ/mol from the main method on average (1.3% of their free energies' mean size).", "runs": "The runs below include those on rival forms, whose warnings needn't apply to the forms that are used."}, "results": [{"model": "with 12 outer waters", "equation": "[WO₂(C₃H₂O₄)(OH)₂]²⁻ + C₃H₄O₄ ⇌ [WO₂(C₃H₂O₄)₂]²⁻ + 2 H₂O", "known_error": "We found too few measured constants of this sort to check it. As a rough guide, this is the check of our binding constants. Against 553 binding constants that were measured, or follow from measured constants, ωB97M-V's values with 12 outer waters were 2.5 powers of ten off on average (50% of their mean size), with a mean error of +1.8.", "scatter": "Independent searches of one solute's outer waters scatter by about 6 kJ/mol, which here is a standard deviation of about 1.5 in the value.", "log₁₀ K of exchange": {"ωB97M-V": 2.1, "PBE0-D3(BJ)": 1.3, "r²SCAN-D4": 0.1}, "agreement": "The 3 methods agree in sign, and span 2.0, or 95% of ωB97M-V's value. They share the structures and the model of the water, whose errors aren't in that spread."}, {"model": "with no outer waters", "equation": "[WO₂(C₃H₂O₄)(OH)₂]²⁻ + C₃H₄O₄ ⇌ [WO₂(C₃H₂O₄)₂]²⁻ + 2 H₂O", "known_error": "We found too few measured constants of this sort to check it. As a rough guide, this is the check of our binding constants. Against 553 binding constants that were measured, or follow from measured constants, ωB97M-V's values with no outer waters were 9.3 powers of ten off on average (185% of their mean size), with a mean error of +9.3.", "log₁₀ K of exchange": {"ωB97M-V": 6.1, "PBE0-D3(BJ)": 6.7, "r²SCAN-D4": 6.3, "LC-ωPBE-D3(BJ)": 6.9}, "agreement": "The 4 methods agree in sign, and span 0.8, or 13% of ωB97M-V's value. They share the structures and the model of the water, whose errors aren't in that spread.", "in_another_continuum": {"ωB97M-V in C-PCM": 7.7}}], "free_energy's_parts_kJ_per_mol": {"ωB97M-V energy in a vacuum": -120.8, "ωB97M-V SMD solvation": 97.1, "B3LYP-D4 nuclear motion, with spin and symmetry": -11.1, "total with no outer waters": -34.8, "ωB97M-V change to the model with outer waters": 22.7, "total with 12 outer waters": -12.1}, "species": [{"species": "[WO₂(C₃H₂O₄)(OH)₂]²⁻", "spin": "singlet", "coordination_number": 6, "shape": "distorted octahedral", "opposite_each_other": ["O and carboxyl O of C₃H₂O₄", "O and carboxyl O of C₃H₂O₄", "OH and OH"], "bonds_to_the_centre": [{"donor": "carboxyl O of C₃H₂O₄", "B3LYP-D4_lengths_Å": [2.206, 2.21], "ωB97M-V_bond_orders": [0.31, 0.3]}, {"donor": "O", "B3LYP-D4_lengths_Å": [1.749, 1.75], "ωB97M-V_bond_orders": [1.59, 1.59]}, {"donor": "OH", "B3LYP-D4_lengths_Å": [1.97, 1.972], "ωB97M-V_bond_orders": [0.7, 0.7]}], "ωB97M-V_charges_e": {"W": 2.04, "C₃H₂O₄": -1.53, "O, on average": -0.77, "OH, on average": -0.48}, "most_positive_proton": {"on": "O", "ωB97M-V_charge_e": 0.395, "B3LYP-D4_bond_length_Å": 0.969}, "ωB97M-V_levels_eV": {"highest filled": -9.78, "lowest empty": 0.896}, "ωB97M-V_dipole_D": 3.25, "ωB97M-V_SMD_solvation_energy_kJ_per_mol": -790.0, "B3LYP-D4_zero_point_energy_kJ_per_mol": 228.3, "symmetry_number": 2, "searched": {"relaxations by the learned potential": 440, "constitutions ranked by DFT": 60, "forms that DFT began to relax": 18}, "other_forms": [{"form": "[WO₃(C₃H₂O₄)]²⁻", "spin": "singlet", "shape": "trigonal bipyramidal", "donors": {"carboxyl O of C₃H₂O₄": 2, "O": 3}, "free_energy_above_it_with_no_outer_waters_kJ_per_mol": {"ωB97M-V": 16.2, "PBE0-D3(BJ)": 7.5, "r²SCAN-D4": 14.0, "LC-ωPBE-D3(BJ)": 15.3}}], "its_clusters_with_outer_waters": [{"hydrogen_bonds_given_to_the_outer_waters": 2, "hydrogen_bonds_taken_from_them": 8, "ωB97M-V_charge_on_them_e": -0.34, "B3LYP-D4_bonds_to_the_centre_Å": {"carboxyl O of C₃H₂O₄": [2.176, 2.176], "O": [1.758, 1.774], "OH": [1.933, 1.957]}, "ωB97M-V_chemical_potential_less_that_with_no_outer_waters_kJ_per_mol": -20.9}]}, {"species": "C₃H₄O₄", "spin": "singlet", "the_ligands'_movable_protons_are_on": {"carboxyl O": 2}, "most_positive_proton": {"on": "O", "ωB97M-V_charge_e": 0.434, "B3LYP-D4_bond_length_Å": 0.977}, "ωB97M-V_most_negative_donor's_charge_e": -0.59, "ωB97M-V_levels_eV": {"highest filled": -10.992, "lowest empty": 0.852}, "ωB97M-V_dipole_D": 4.01, "ωB97M-V_SMD_solvation_energy_kJ_per_mol": -56.5, "B3LYP-D4_zero_point_energy_kJ_per_mol": 200.4, "symmetry_number": 1, "searched": {"relaxations by the learned potential": 352, "constitutions ranked by DFT": 2, "forms that DFT began to relax": 8}, "other_forms": [{"form": "C₃H₄O₄", "spin": "singlet", "the_ligands'_movable_protons_are_on": {"carboxyl O": 2}, "conformation": "closed by a hydrogen bond from an acidic OH to another of its oxygens", "free_energy_above_it_with_no_outer_waters_kJ_per_mol": {"ωB97M-V": -3.6, "PBE0-D3(BJ)": -7.9, "r²SCAN-D4": -8.0, "LC-ωPBE-D3(BJ)": -5.3}}], "forms_compared_with_outer_waters": {"about": "Each is from its own search, and as DFT left it. Their free energies are by ωB97M-V and the learned potential's vibrations, and are unsure by about 10 kJ/mol. ", "forms": [{"form": "C₃H₄O₄", "spin": "singlet", "the_ligands'_movable_protons_are_on": {"carboxyl O": 2}, "free_energy_kJ_per_mol": 0}, {"form": "C₃H₄O₄", "spin": "singlet", "the_ligands'_movable_protons_are_on": {"carboxyl O": 2}, "conformation": "closed by a hydrogen bond from an acidic OH to another of its oxygens", "free_energy_kJ_per_mol": 7}]}, "its_clusters_with_outer_waters": [{"hydrogen_bonds_given_to_the_outer_waters": 2, "hydrogen_bonds_taken_from_them": 4, "ωB97M-V_charge_on_them_e": 0.11, "ωB97M-V_chemical_potential_less_that_with_no_outer_waters_kJ_per_mol": 4.6}, {"hydrogen_bonds_given_to_the_outer_waters": 2, "hydrogen_bonds_taken_from_them": 5, "ωB97M-V_charge_on_them_e": 0.05, "ωB97M-V_chemical_potential_less_that_with_no_outer_waters_kJ_per_mol": -3.6}, {"hydrogen_bonds_given_to_the_outer_waters": 2, "hydrogen_bonds_taken_from_them": 3, "ωB97M-V_charge_on_them_e": 0.13, "ωB97M-V_chemical_potential_less_that_with_no_outer_waters_kJ_per_mol": 4.9}]}, {"species": "[WO₂(C₃H₂O₄)₂]²⁻", "spin": "singlet", "coordination_number": 6, "shape": "distorted octahedral", "opposite_each_other": ["O and carboxyl O of C₃H₂O₄", "O and carboxyl O of C₃H₂O₄", "carboxyl O of C₃H₂O₄ and carboxyl O of C₃H₂O₄"], "bonds_to_the_centre": [{"donor": "carboxyl O of C₃H₂O₄", "B3LYP-D4_lengths_Å": [2.003, 2.003, 2.159, 2.159], "ωB97M-V_bond_orders": [0.57, 0.57, 0.35, 0.34]}, {"donor": "O", "B3LYP-D4_lengths_Å": [1.741, 1.741], "ωB97M-V_bond_orders": [1.66, 1.66]}], "ωB97M-V_charges_e": {"W": 2.03, "C₃H₂O₄, on average": -1.3, "O, on average": -0.71}, "ωB97M-V_levels_eV": {"highest filled": -10.083, "lowest empty": 0.517}, "ωB97M-V_dipole_D": 0.54, "ωB97M-V_SMD_solvation_energy_kJ_per_mol": -687.8, "B3LYP-D4_zero_point_energy_kJ_per_mol": 302.4, "symmetry_number": 1.0, "searched": {"relaxations by the learned potential": 616, "constitutions ranked by DFT": 64, "forms that DFT began to relax": 18}, "other_forms": [{"form": "[WO₂(C₃H₂O₄)(C₃H₃O₄)(OH)]²⁻", "spin": "singlet", "shape": "octahedral", "donors": {"carboxyl O of C₃H₂O₄": 2, "carboxyl O of C₃H₃O₄": 1, "O": 2, "OH": 1}, "the_ligands'_movable_protons_are_on": {"carboxyl O": 1}, "free_energy_above_it_with_no_outer_waters_kJ_per_mol": {"ωB97M-V": 18.4, "PBE0-D3(BJ)": 16.0, "r²SCAN-D4": 13.9, "LC-ωPBE-D3(BJ)": 19.3}}], "B3LYP-D4_harmonic_wavenumbers_cm⁻¹": "37 42 53 75 98 106 110 154 180 197 223 234 240 260 274 282 342 342 356 402 414 448 453 545 552 644 646 718 722 797 798 875 927 955 965 967 975 987 994 1171 1173 1281 1292 1302 1306 1373 1377 1388 1408 1635 1646 1689 1698 3051 3052 3164 3164", "B3LYP-D4_atoms_Å": "W 0.000 0.000 0.000; O -1.866 -0.875 -0.643; C -3.068 -0.428 -0.777; O -3.979 -1.090 -1.286; C -3.344 0.994 -0.304; C -2.579 1.453 0.918; O -1.292 1.186 0.968; O -3.121 2.086 1.815; H -4.418 1.134 -0.139; H -3.037 1.657 -1.133; O -0.460 1.224 -1.717; C -0.628 0.984 -2.973; O -1.014 1.839 -3.776; C -0.359 -0.437 -3.457; C 0.762 -1.179 -2.763; O 0.817 -1.113 -1.451; O 1.571 -1.853 -3.390; H -0.188 -0.440 -4.539; H -1.284 -1.007 -3.257; O 0.154 -1.268 1.184; O 1.353 1.041 0.344", "forms_compared_with_outer_waters": {"about": "Each is from its own search, and as DFT left it. Their free energies are by ωB97M-V and the learned potential's vibrations, and are unsure by about 10 kJ/mol. ", "forms": [{"form": "[WO₂(C₃H₂O₄)₂]²⁻", "spin": "singlet", "shape": "octahedral", "donors": {"carboxyl O of C₃H₂O₄": 4, "O": 2}, "free_energy_kJ_per_mol": 0}, {"form": "[WO₂(C₃H₂O₄)(C₃H₃O₄)(OH)]²⁻", "spin": "singlet", "shape": "octahedral", "donors": {"carboxyl O of C₃H₂O₄": 2, "carboxyl O of C₃H₃O₄": 1, "O": 2, "OH": 1}, "the_ligands'_movable_protons_are_on": {"carboxyl O": 1}, "free_energy_kJ_per_mol": 15}]}, "its_clusters_with_outer_waters": [{"hydrogen_bonds_given_to_the_outer_waters": 0, "hydrogen_bonds_taken_from_them": 10, "ωB97M-V_charge_on_them_e": -0.51, "B3LYP-D4_bonds_to_the_centre_Å": {"carboxyl O of C₃H₂O₄": [1.979, 1.998, 2.127, 2.148], "O": [1.745, 1.754]}, "ωB97M-V_chemical_potential_less_that_with_no_outer_waters_kJ_per_mol": -14.3}], "the_first_cluster's_B3LYP-D4_atoms_Å": "W 0.000 0.000 0.000; O -1.880 -0.399 -0.960; C -3.018 0.182 -0.994; O -3.983 -0.290 -1.623; C -3.171 1.504 -0.262; C -2.423 1.610 1.046; O -1.205 1.147 1.107; O -2.925 2.156 2.029; H -4.228 1.738 -0.106; H -2.743 2.276 -0.927; O -0.099 1.621 -1.374; C -0.053 1.723 -2.656; O -0.075 2.818 -3.233; C 0.009 0.438 -3.464; C 0.874 -0.662 -2.886; O 0.806 -0.870 -1.585; O 1.583 -1.363 -3.591; H 0.321 0.648 -4.492; H -1.021 0.039 -3.492; O -0.216 -1.508 0.869; O 1.428 0.688 0.729; O 3.323 1.737 -2.719; H 3.086 2.211 -1.886; H 2.745 2.125 -3.392; O 0.675 4.705 -1.345; H 1.053 5.468 -1.807; H 0.345 4.108 -2.059; O 0.344 -1.731 3.643; H 0.191 -1.767 2.676; H -0.543 -1.532 4.019; O 2.664 3.014 -0.343; H 1.954 3.631 -0.638; H 2.196 2.273 0.093; O -1.360 1.739 4.349; H -1.856 1.976 3.536; H -0.441 1.546 4.044; O -2.147 -0.850 4.525; H -2.579 -1.061 5.366; H -1.924 0.119 4.558; O -1.280 -3.736 -0.683; H -1.989 -3.385 -1.267; H -0.965 -2.966 -0.174; O -3.001 -1.626 1.967; H -2.145 -1.636 1.505; H -2.769 -1.355 2.882; O 1.205 0.917 3.614; H 1.359 1.027 2.657; H 0.979 -0.042 3.691; O -6.479 0.923 -1.656; H -5.592 0.497 -1.651; H -6.955 0.489 -2.379; O -3.321 -2.867 -2.422; H -3.594 -1.953 -2.166; H -4.116 -3.408 -2.301; O -5.584 3.053 2.013; H -4.650 2.748 2.021; H -5.707 3.482 2.872"}], "run_times": ["a search by a learned potential (OrbMol-v2, with a cheap continuum), with single points and forces by B3LYP-D4 in C-PCM water in PySCF, 2 runs (22 to 30 atoms): 557 to 1,282 s each on 16 vCPUs (AMD EPYC).", "relaxation of the likeliest forms by B3LYP-D4 in C-PCM water, in PySCF, 2 runs (16 to 19 atoms): 581 to 657 s each on 8 vCPUs (AMD EPYC).", "a search by a learned potential (OrbMol-v2, with a cheap continuum and a closed-shell stand-in for the centre), with single points and forces by B3LYP-D4 in C-PCM water in PySCF, 2 runs (22 to 30 atoms): 688 to 1,849 s each on 16 vCPUs (AMD EPYC).", "a search by a learned potential (OrbMol-v2, with a cheap continuum), with single points by B3LYP-D4 in C-PCM water in PySCF, 2 runs (3 to 11 atoms): 18 to 197 s each on 8 vCPUs (AMD EPYC).", "relaxation of the likeliest forms by B3LYP-D4 in C-PCM water, in PySCF, 3 runs (3 to 11 atoms): 17 to 144 s each on 4 vCPUs (AMD EPYC).", "vibrations by B3LYP-D4 in C-PCM water, in PySCF, 3 runs (3 to 11 atoms): 5 to 209 s each on 4 vCPUs (AMD EPYC).", "def2-TZVPD single points in PySCF, in four functionals in SMD water, and in ωB97M-V also in C-PCM and a vacuum, 11 runs (3 to 19 atoms): 11 to 1,282 s each on 4 vCPUs (AMD EPYC, Intel Xeon).", "vibrations by B3LYP-D4 in C-PCM water, in PySCF, 4 runs (13 to 24 atoms): 243 to 1,156 s each on 16 vCPUs (AMD EPYC, Intel Xeon).", "a search for forms with more bound waters by a learned potential (OrbMol-v2, with a cheap continuum), with single points by B3LYP-D4 in C-PCM water in PySCF, 2 runs (19 to 27 atoms): 64 to 134 s each on 8 vCPUs (AMD EPYC, Intel Xeon).", "a search of outer waters by a learned potential (OrbMol-v2, with a cheap continuum), 9 runs (47 to 60 atoms): 737 to 2,235 s each on 32 vCPUs (AMD EPYC, Intel Xeon).", "relaxation with outer waters by B3LYP-D4 in C-PCM water, in PySCF, 8 runs (47 to 52 atoms): 398 to 1,491 s each on 16 vCPUs (AMD EPYC, Intel Xeon).", "a search of outer waters by a learned potential (OrbMol-v2, with a cheap continuum), with a closed-shell stand-in for the centre, 3 runs (52 to 60 atoms): 1,345 to 1,817 s each on 32 vCPUs (AMD EPYC).", "vibrations with outer waters by B3LYP-D4 in C-PCM water, in PySCF, 8 runs (47 to 57 atoms): 1,729 to 4,915 s each on 32 vCPUs (AMD EPYC, Intel Xeon).", "def2-TZVPD single points in PySCF, in three functionals in SMD water, 3 runs (52 to 60 atoms): 873 to 1,807 s each on 32 vCPUs (AMD EPYC).", "a search by a learned potential (OrbMol-v2, with a cheap continuum), with single points and forces by B3LYP-D4 in C-PCM water in PySCF (11 atoms): 156 s on 8 vCPUs (AMD EPYC).", "def2-TZVPD single points in PySCF, in three functionals in SMD water, 6 runs (47 atoms): 655 to 1,094 s each on 16 vCPUs (AMD EPYC, Intel Xeon).", "relaxation of the likeliest forms by B3LYP-D4 in C-PCM water, in PySCF, 2 runs (27 atoms): 702 to 955 s each on 16 vCPUs (AMD EPYC).", "def2-TZVPD single points in PySCF, in four functionals in SMD water, and in ωB97M-V also in C-PCM and a vacuum, 4 runs (21 to 24 atoms): 746 to 1,757 s each on 8 vCPUs (AMD EPYC).", "relaxation with outer waters by B3LYP-D4 in C-PCM water, in PySCF, 4 runs (57 to 60 atoms): 1,266 to 2,011 s each on 32 vCPUs (AMD EPYC, Intel Xeon)."]}